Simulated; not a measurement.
{"formula": "LiGeSe2", "space_group": "P-1", "property": "point defect", "of": {"defect": "As on Se's site", "site": ["Se", "2i", 0.2945, 0.7849, 0.3965]}, "method": {"name": "HSE06 supercell at one k-point, with the atoms held where r²SCAN left them after a search in PBEsol, and corrected for its size", "program": "VASP 6.6.1, with our DFT code for the band gap and the permittivities, and pydefect 0.10.1 for the correction", "known_error": "Only two deep acceptors' levels were checked, which were 0.06 and 0.13 eV deeper than measured; it binds localised holes less deeply than our study in r²SCAN, by up to 2 eV in the widest gaps."}, "notes": ["Only the nearest neighbours are listed, so longer bonds may be left out.", "The remaining notes are on the crystal's structure and ground state.", "The gap in r²SCAN is typically 20 to 30% too narrow, by our tests."], "values": {"host_band_gap_eV": 2.06, "stable_charges": [0, -1], "further_charges_may_be_stable": true, "transition_levels": [{"charges": "0/-1", "above_valence_band_eV": 0.84, "below_conduction_band_eV": 1.22}]}, "structure": {"cell": {"a": 6.873, "b": 8.739, "c": 10.722, "alpha": 74.21, "beta": 76.09, "gamma": 68.93}, "sites": [["Li", "1a", 0, 0, 0], ["Li", "1f", 0.5, 0, 0.5], ["Li", "2i", 0.0093, 0.3525, 0.6913], ["Li", "2i", 0.4697, 0.3136, 0.176], ["Ge", "2i", 0.0405, 0.0275, 0.2948], ["Ge", "2i", 0.0521, 0.742, 0.5962], ["Ge", "2i", 0.0674, 0.616, 0.947], ["Se", "2i", 0.231, 0.3289, 0.4197], ["Se", "2i", 0.2391, 0.1417, 0.0957], ["Se", "2i", 0.2438, 0.0181, 0.7482], ["Se", "2i", 0.2605, 0.6643, 0.0712], ["Se", "2i", 0.2735, 0.5305, 0.7441], ["Se", "2i", 0.2945, 0.7849, 0.3965]], "relaxed_in": "r²SCAN", "starting_structure": "a measured one from the Crystallography Open Database"}, "ground_state": {"method": "r²SCAN", "program": "our DFT code", "energy_above_hull_meV_per_atom": 0, "magnetic_order": "none"}, "notes_on_the_results": {"notes": ["Charges from +1 to −1 were calculated, in a supercell of 72 atoms whose images lie 11.8 Å apart. There, at one mean-value k-point, away from Γ, VASP relaxed eleven defect structures with PBEsol, and then, with r²SCAN, the best at each charge that the defect held. A relaxation stops, often at its first step in the second functional, once it is predicted to gain under 4 meV more in the first or 8 meV in the second, and that gain is counted. One that runs out of steps may have up to 50 meV left. The size correction (after Kumagai and Oba) uses a static permittivity of 11 to 22 by axis. Of three sites it is on the one that is lowest at a charge of −1, by 1.00 and 1.01 eV in PBEsol. Its other charges were started only there, and on another site its levels may differ. Of the six sites that Se has, only three were calculated.", "VASP then ran HSE06 on three of the defect's structures and on the perfect cell, with the atoms held. Those are the states that were stable in r²SCAN or might become so, and the hybrid hasn't tested any other charge. The valence-band top is the perfect cell's highest level, moved by r²SCAN's step from its k-point to the true top, and the gap of 2.1 eV is HSE06's by our DFT code.", "As the Fermi level rises through the gap, the defect's charge goes from 0 to −1. (0/−1) lies 0.84 eV above the valence-band top and 1.22 eV below the conduction-band bottom. No positive state was found to be stable in the gap (but no starting structure put a second hole into the first one's distortion).", "Counting from the valence-band top, the study from r²SCAN's energies, in the same gap, has (0/−1) at 0.91 eV. That study's energy at a charge of 0 isn't plain r²SCAN's, whose self-interaction tends to spread a carrier. The trapped hole's energy is taken from its orbital, as calculated in the same structure without that carrier.", "At a charge of −1, it has 2 Ge at 2.38 Å, where Se had 2 Ge at 2.40 Å. At a charge of 0, with one unpaired electron and 66% of the atoms' spin on one As, it has 2 Ge at 2.42 Å, where Se had 2 Ge at 2.40 Å.", "With self-interaction taken out, the study in r²SCAN traps a hole 0.91 eV from the valence-band top, at a charge of 0. Methods can differ by half an eV or more on such a carrier, even on one structure."]}, "run_times": {"this_property": ["Our DFT code, r²SCAN single point (24 atoms, 18 k-points): 18 s on 4 vCPUs (AMD EPYC).", "Our DFT code, HSE06 single point with band energies (24 atoms, 18 k-points, bands at 4 k-points): 3.5 min on 32 vCPUs (AMD EPYC).", "Our DFT code, r²SCAN single point with band energies (24 atoms, 48 k-points, bands at 4 k-points): 17 s on 16 vCPUs (AMD EPYC).", "Our DFT code, r²SCAN DFPT Γ-point phonons, permittivity and Born charges with their ground state (24 atoms, 30 k-points, further k-points of its own for the field's response): 5.2 min on 16 vCPUs (AMD EPYC).", "Our DFT code, r²SCAN DFPT Γ-point phonons with their ground state (24 atoms, 120 k-points): 8.8 min on 16 vCPUs (AMD EPYC).", "pydefect, finite-size charge corrections, 38 runs: 3 to 6 s each on 4 vCPUs (AMD EPYC), summing to 2.6 min.", "Its runs, timed or not, include those on the perfect crystal, and the semilocal search for the defect's structures."]}}